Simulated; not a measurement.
{"material": "amorphous Si₇₈La₂₂ oxynitride with 64% N", "family": "silicate glasses and oxynitrides", "design": {"base": "Si", "second": "La", "second_percent": 22, "third": null, "third_percent": 0, "fourth": null, "fourth_percent": 0, "nitrogen": 64}, "nominal_atomic_percent": {"La": 9.05, "N": 37.68, "O": 21.2, "Si": 32.07}, "method": "One cell of this glass, which learned potentials quenched from the melt and DFT then relaxed. One cell's values scatter about the glass's. Springs kept the hot anions from pairing. So fast a quench leaves more disorder than a real glass has, and the composition may really crystallise or unmix. VASP then calculated the cells in r²SCAN+rVV10 at one k-point, without spin. A cell counts as relaxed if no force is over 0.15 eV/Å. A learned potential proposes how the ions follow a strain or a field, and directions in which it slides are pinned. That can leave one cell's modulus a fifth too high. The moduli are Voigt's averages, an upper bound. Neighbours are counted within 1.32 times the cation's usual distance to its three nearest anions, and their means are over the cations. The mean bond length averages each kind of bond's median. The formation energy is from the elements' crystals and molecules, whose runs had their own cutoff and k-meshes, with no correction. The electrons' responses are plain r²SCAN's. The spectrum is of independent electrons on a finer mesh, with the empty bands raised by HSE06's shift. Tauc's line is fitted where α is 30,000 to 200,000 per cm, and no gap is given where it ends well below the cells' lowest transitions. The index is at 633 nm, from ε∞ in a finite field, with that spectrum's dispersion.", "check_against_measurements": {"summary": "Against measurements on dense films and bulk glasses of oxides and oxynitrides, this method's mean error, and its root-mean-square error in a change, were: density 1% low and 5% (45 cases); Young's modulus 18% low and 21% (29 cases); index 1% high and 3% (34 cases); dielectric constant κ 3% low and 37% (76 cases); Tauc gap 13% low and 23% (31 cases, and 1 with no value). Over amorphous materials of all sorts, they were 1% high and 2% for 50 bond lengths, and 1% high and 13% for 53 coordination numbers. No formation energy or thermal conductivity was compared.", "properties": {"density": {"bar": "met", "least_change_taken_as_resolved": "12%"}, "Young's modulus": {"bar": "missed, with an error in a change of 21% (23% among films), against a bar of 11% and 64% for predicting no change", "least_change_taken_as_resolved": "26%"}, "refractive index": {"bar": "missed, with an error in a change of 4.1% among films, against a bar of 3.5% and 19% for predicting no change", "least_change_taken_as_resolved": "7%"}, "dielectric constant κ": {"bar": "missed, with an error in a change of 37% (45% among films), against a bar of 15% and 90% for predicting no change", "least_change_taken_as_resolved": "45%"}, "Tauc gap": {"bar": "missed, with an error in a change of 23%, against a bar of 9% and 39% for predicting no change", "least_change_taken_as_resolved": "26%"}, "mean bond length": {"bar": "missed, with an error in a change of 2.7% among films, against a bar of 2% and 22% for predicting no change", "least_change_taken_as_resolved": "4%"}, "mean coordination number": {"bar": "missed, with an error in a change of 13% (15% among films), against a bar of 10% and 69% for predicting no change", "least_change_taken_as_resolved": "17%"}}}, "atoms_in_the_cell": {"La": 9, "N": 37, "O": 20, "Si": 31}, "density_g_per_cm3": 3.869, "youngs_modulus_gpa": 130.233, "mean_coordination": 4.525, "mean_bond_length_angstrom": 1.984, "formation_energy_ev_per_atom": -1.889, "bulk_modulus_gpa": 101.096, "shear_modulus_gpa": 50.662, "failures": [], "structure_from_the_learned_potential": {"cubic_cell_side_angstrom": 10.813, "positions_angstrom": {"La": [[5.036, 6.703, 5.884], [1.972, 1.262, 9.595], [9.35, 9.259, 10.233], [8.531, 8.379, 4.02], [0.136, 5.498, 2.896], [1.349, 10.541, 5.224], [5.361, 3.625, 8.316], [4.925, 3.629, 2.303], [5.387, 8.91, 9.4]], "N": [[4.638, 7.601, 0.318], [2.677, 7.536, 9.185], [6.528, 1.914, 1.867], [1.275, 9.254, 7.236], [10.532, 10.099, 1.434], [8.264, 1.508, 7.373], [6.844, 7.638, 7.728], [6.972, 4.179, 3.561], [4.785, 10.301, 2.745], [2.656, 6.928, 6.395], [4.841, 3.256, 4.972], [9.095, 1.451, 2.769], [3.491, 10.165, 8.438], [0.01, 8.031, 5.261], [0.661, 1.397, 3.084], [10.644, 3.387, 6.963], [8.531, 4.422, 0.932], [3.44, 1.694, 3.179], [9.896, 1.083, 5.528], [6.428, 5.71, 1.411], [2.1, 3.906, 2.317], [2.765, 9.223, 3.965], [8.325, 7.049, 10.269], [9.071, 5.726, 7.615], [3.862, 0.427, 5.56], [7.232, 1.68, 4.726], [6.637, 1.802, 9.737], [6.46, 10.257, 0.44], [0.631, 5.382, 5.28], [6.839, 5.202, 9.311], [6.986, 4.181, 6.361], [1.037, 9.578, 9.964], [2.335, 0.169, 1.085], [1.986, 2.704, 4.995], [9.428, 8.532, 7.893], [2.091, 8.137, 1.32], [7.91, 9.845, 5.896]], "O": [[0.064, 1.009, 8.231], [2.758, 5.698, 0.473], [6.536, 8.192, 2.284], [8.761, 6.245, 2.889], [4.265, 7.007, 2.863], [5.765, 0.585, 7.483], [5.23, 8.808, 5.125], [2.583, 3.299, 10.405], [3.537, 1.945, 7.774], [7.53, 10.083, 8.665], [9.873, 3.854, 9.38], [1.884, 6.843, 3.697], [7.721, 6.618, 5.32], [1.019, 5.512, 8.276], [4.48, 1.383, 0.61], [3.869, 5.357, 8.015], [10.359, 2.099, 0.525], [0.362, 4.619, 0.565], [7.413, 10.372, 3.038], [10.315, 3.467, 4.287]], "Si": [[10.41, 4.695, 8.071], [1.992, 4.284, 0.668], [1.937, 2.51, 3.209], [4.279, 9.882, 4.39], [10.689, 8.492, 6.879], [3.68, 2.071, 4.901], [7.892, 8.989, 7.349], [0.676, 3.769, 5.52], [9.975, 1.801, 7.206], [7.507, 5.592, 10.813], [7.807, 6.511, 8.695], [2.994, 7.252, 0.071], [8.144, 0.707, 5.829], [10.096, 1.879, 4.027], [10.405, 0.937, 1.773], [3.716, 0.573, 1.88], [6.235, 9.798, 2.028], [5.45, 7.102, 1.673], [7.459, 1.249, 3.055], [7.738, 5.059, 2.41], [2.815, 7.93, 2.895], [9.873, 3.668, 0.173], [2.515, 6.256, 7.961], [6.548, 3.31, 4.948], [1.332, 9.681, 0.831], [1.376, 6.865, 5.311], [6.15, 1.148, 0.394], [7.096, 0.889, 8.44], [2.09, 9.136, 8.699], [4.127, 0.503, 7.336], [8.052, 5.429, 6.315]]}}, "structure_relaxed_by_dft": {"cubic_cell_side_angstrom": 10.829, "positions_angstrom": {"La": [[5.015, 6.727, 5.899], [2.016, 1.268, 9.619], [9.348, 9.231, 10.274], [8.474, 8.372, 4.076], [0.139, 5.503, 2.856], [1.352, 10.575, 5.338], [5.35, 3.634, 8.322], [4.918, 3.643, 2.325], [5.386, 8.945, 9.435]], "N": [[4.66, 7.585, 0.308], [2.68, 7.542, 9.205], [6.527, 1.918, 1.889], [1.28, 9.185, 7.256], [10.55, 10.101, 1.419], [8.333, 1.481, 7.409], [6.837, 7.671, 7.774], [6.962, 4.182, 3.583], [4.783, 10.308, 2.742], [2.647, 6.917, 6.385], [4.847, 3.262, 4.987], [9.109, 1.453, 2.75], [3.508, 10.174, 8.413], [10.808, 8.052, 5.28], [0.666, 1.388, 3.066], [10.627, 3.428, 6.94], [8.549, 4.417, 0.941], [3.457, 1.707, 3.178], [9.908, 1.094, 5.506], [6.44, 5.712, 1.432], [2.104, 3.901, 2.313], [2.755, 9.249, 3.998], [8.34, 7.035, 10.301], [9.054, 5.741, 7.636], [3.886, 0.429, 5.568], [7.248, 1.679, 4.744], [6.656, 1.812, 9.764], [6.491, 10.276, 0.455], [0.629, 5.403, 5.238], [6.82, 5.215, 9.346], [7.012, 4.137, 6.397], [1.058, 9.624, 9.97], [2.338, 0.184, 1.087], [1.979, 2.7, 4.992], [9.43, 8.561, 7.933], [2.116, 8.175, 1.312], [7.929, 9.857, 5.932]], "O": [[0.237, 1.02, 8.072], [2.739, 5.716, 0.5], [6.543, 8.203, 2.286], [8.772, 6.244, 2.918], [4.26, 7.036, 2.872], [5.8, 0.633, 7.49], [5.252, 8.824, 5.106], [2.624, 3.318, 10.409], [3.559, 1.952, 7.779], [7.531, 10.107, 8.7], [9.883, 3.85, 9.384], [1.846, 6.888, 3.679], [7.671, 6.603, 5.354], [0.995, 5.536, 8.277], [4.496, 1.378, 0.6], [3.853, 5.354, 8.022], [10.369, 2.081, 0.494], [0.371, 4.592, 0.549], [7.424, 10.391, 3.06], [10.342, 3.472, 4.256]], "Si": [[10.397, 4.713, 8.071], [2.007, 4.281, 0.669], [1.939, 2.498, 3.201], [4.277, 9.899, 4.389], [10.682, 8.476, 6.91], [3.683, 2.076, 4.908], [7.896, 9.008, 7.39], [0.672, 3.795, 5.505], [10.028, 1.815, 7.174], [7.515, 5.584, 0.013], [7.792, 6.527, 8.721], [3.007, 7.262, 0.073], [8.169, 0.703, 5.848], [10.121, 1.879, 4.003], [10.424, 0.924, 1.76], [3.727, 0.578, 1.881], [6.249, 9.816, 2.044], [5.454, 7.104, 1.683], [7.477, 1.262, 3.07], [7.747, 5.052, 2.433], [2.804, 7.97, 2.904], [9.88, 3.659, 0.162], [2.501, 6.27, 7.964], [6.555, 3.305, 4.97], [1.34, 9.707, 0.82], [1.353, 6.898, 5.302], [6.171, 1.153, 0.406], [7.13, 0.904, 8.466], [2.099, 9.142, 8.711], [4.16, 0.507, 7.334], [8.06, 5.399, 6.324]]}}, "run_times": ["melt and quench on the learned potential PET-MAD-S 1.6 (with VASP's single points, to correct its pressure), 6 runs (97 to 102 atoms): 4,381 to 5,359 s each on 4 vCPUs (AMD EPYC, Intel Xeon).", "r²SCAN+rVV10 relaxation in VASP, 6 runs (97 to 102 atoms): 341 to 1,102 s each on 16 vCPUs (AMD EPYC, Intel Xeon).", "r²SCAN response to a field in VASP, 4 runs (97 to 102 atoms): 1,510 to 3,032 s each on 16 vCPUs (AMD EPYC, Intel Xeon).", "r²SCAN+rVV10 force constants in VASP, 4 runs (97 to 102 atoms): 523 to 831 s each on 16 vCPUs (AMD EPYC, Intel Xeon).", "r²SCAN+rVV10 elastic constants in VASP, 6 runs (97 to 102 atoms): 756 to 1,395 s each on 16 vCPUs (AMD EPYC, Intel Xeon).", "HSE06 levels in VASP, 4 runs (97 to 102 atoms): 210 to 361 s each on 16 vCPUs (AMD EPYC, Intel Xeon).", "r²SCAN optical spectrum in VASP, 4 runs (97 to 102 atoms): 450 to 1,185 s each on 16 vCPUs (AMD EPYC, Intel Xeon)."]}